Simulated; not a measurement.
{"formula": "Co2SiO4", "space_group": "Pnma", "property": "the elastic constants, and the bulk, shear and Young's moduli", "method": {"name": "small strains, starting from the crystal as relaxed in vdW-DF-cx", "program": "VASP 6.6.1", "run_in": "vdW-DF-cx", "as_run": ["VASP strained the relaxed crystal, in vdW-DF-cx."], "in_general": "The cell is strained slightly along each independent direction, its atoms are relaxed, and the elastic constants are read from the stresses, in the ground state's own method and magnetic order. The moduli are Hill's means for a dense polycrystal at 0 K. They say how a perfect crystal gives at first, and nothing of when it yields or breaks. Our DFT code, VASP or ABINIT gives the forces and stresses, and our own scripts fit the constants to them. Outside our DFT code they also relax the atoms, and they correct VASP's stress for its cutoff.", "caveats": ["The ground state's runs didn't search the filling of the open d or f shell, so a state of lower energy, perhaps with a gap, may have been missed."]}, "notes": ["VASP strained the relaxed crystal, in vdW-DF-cx."], "values": {"bulk_modulus_in_GPa": null, "shear_modulus_in_GPa": null, "Young's_modulus_in_GPa": null}, "structure": {"cell": {"a": 9.952, "b": 5.86, "c": 4.85}, "sites": [["Co", "4a", 0, 0, 0], ["Co", "4c", 0.2326, 0.25, 0.493], ["Si", "4c", 0.4075, 0.25, 0.9265], ["O", "4c", 0.0611, 0.25, 0.7133], ["O", "4c", 0.4087, 0.25, 0.2638], ["O", "8d", 0.1639, 0.526, 0.2779]], "relaxed_in": "vdW-DF-cx", "starting_structure": "a measured one from the Crystallography Open Database"}, "notes_on_the_results": {"notes": ["Stiffness: no result. A strained cell's calculation didn't finish."]}, "run_times": {"this_calculation": ["The learned potential PET-OMat, finite-difference Hessian to precondition DFT's relaxation, 6 runs (28 atoms): 11 to 12 s each on 4 vCPUs (Intel Xeon), summing to 67 s.", "VASP, vdW-DF-cx relaxation in a fixed cell for the elastic constants, 5 runs (28 atoms, 720 k-points, spin-polarised): from 6.1 h (4 steps) to 9.5 h (5 steps) on 32 vCPUs, summing to 38 h.", "VASP, vdW-DF-cx relaxation in a fixed cell for the elastic constants, unfinished (28 atoms, 720 k-points, spin-polarised): 10 h on 32 vCPUs (AMD EPYC).", "Together these used 1531 vCPU-hours."]}}